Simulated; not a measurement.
{"material": "amorphous Sc₂Si₂O₇ on 4H-SiC", "family": "amorphous insulators on GaN and silicon carbide", "design": {"channel": "4H-SiC", "host": "Si", "guest": "Sc", "share": 0.5, "nitrogen": 0}, "what": "one cell of amorphous Sc₂Si₂O₇", "formula": "Sc20O70Si20", "method": "Quenched from the melt with the learned potential PET-MAD, which also gave the vibrations, and relaxed with its cell in r²SCAN (our DFT code). The gap with vibrations is from one snapshot, so its difference from the gap at rest is noisy. A gap is at Γ. It passes over one filled level for every 20 anions, and up to as many empty ones that are spread over fewer than ten atoms. The optical permittivity is from r²SCAN in VASP.", "check_against_measurements": {"summary": "Barriers for holes were compared with 18 photoemission values from three groups, mostly of simple oxides on GaN. A change of insulator within one group's values was 0.63 eV off, against 1.03 eV for predicting no change, but among the metal oxides alone it was hardly better than predicting no change. Barriers for electrons failed the same check (1.6 eV off, no better than no change), and oxynitrides, the interface's own dipole and the other properties are unchecked.", "properties": {"barrier for holes": {"bar": "missed, with an error in a change of 0.63 eV, where 0.5 was allowed and predicting no change gives 1.03", "least_change_taken_as_resolved": "0.65 eV"}}, "failed": {"barrier for electrons": "an error in a change of 1.63 eV, against a bar of 0.50 and 1.60 for predicting no change"}}, "known_limit": "Against 12 measured cases on GaN and SiC, ten of this method's conduction edges were within about 0.8 eV, as often high as low. MgO's was about 3 eV too low, and that of an oxide of Al and Ti 1.5 eV too high. So a change in the barrier for electrons between insulators was no better than predicting none.", "caveats": ["By our own rule, a cell is partly crystallised if its cations' strongest Bragg peak is over half a perfect crystal's. Glassy ones have 0.15 to 0.4 of it, and some lie between.", "The hybrid's gaps of these glasses can miss those of real films by about 2 eV either way. Silica's is 9.9 eV against a measured 8.9 (Afanas'ev and Stesmans, 2000), and MgO's barriers on GaN are 2.3 eV for holes and 0.1 for electrons, against a measured 1.2 and 2.8 (Supardan and colleagues, 2019)."], "quench_ps": 14.1, "partly_crystallised": false, "density_g_cm3": 2.634, "optical_permittivity_zz": 2.732, "gap_ev": {"r2scan": 4.751, "hse06": 5.874, "dielectric_dependent_pbe0": 7.751, "dielectric_dependent_pbe0_with_vibrations": 7.341}, "cations": {"Sc": {"anions_around": 5.3, "median_bond_angstrom": 2.075}, "Si": {"anions_around": 4.0, "median_bond_angstrom": 1.629}}, "largest_force_left_ev_angstrom": 0.034, "structure_from_learned_potential": {"lattice_angstrom": [[11.77, 0.0, 0.0], [0.0, 11.77, 0.0], [0.0, 0.0, 11.77]], "sites_fractional": [["Sc", 0.4785, 0.0759, 0.3592], ["O", 0.4688, 0.6041, 0.8495], ["O", 0.9139, 0.1899, 0.0781], ["Sc", 0.7693, 0.9204, 0.9316], ["O", 0.1062, 0.6323, 0.3415], ["O", 0.8285, 0.1783, 0.7103], ["O", 0.5662, 0.244, 0.0707], ["Si", 0.711, 0.2123, 0.4589], ["O", 0.568, 0.0502, 0.734], ["O", 0.0197, 0.8365, 0.4097], ["O", 0.8696, 0.6398, 0.4116], ["O", 0.8117, 0.9908, 0.3802], ["O", 0.69, 0.11, 0.5449], ["O", 0.4642, 0.1166, 0.919], ["Si", 0.7252, 0.9588, 0.269], ["Sc", 0.1575, 0.9609, 0.3518], ["Si", 0.3085, 0.2345, 0.1815], ["O", 0.6207, 0.7437, 0.7048], ["Sc", 0.8455, 0.8038, 0.4069], ["Si", 0.067, 0.4104, 0.5415], ["O", 0.0101, 0.3744, 0.9898], ["Sc", 0.5624, 0.3104, 0.2354], ["Sc", 0.0136, 0.9947, 0.8836], ["O", 0.1696, 0.4791, 0.605], ["Si", 0.1154, 0.7368, 0.4293], ["O", 0.8597, 0.9559, 0.7903], ["O", 0.1627, 0.5404, 0.9678], ["O", 0.1157, 0.6927, 0.5608], ["O", 0.7411, 0.7577, 0.9617], ["Si", 0.2481, 0.0012, 0.7068], ["Si", 0.9455, 0.2581, 0.9628], ["O", 0.5745, 0.8991, 0.8982], ["O", 0.0784, 0.4223, 0.4052], ["O", 0.7628, 0.539, 0.6591], ["Sc", 0.5643, 0.469, 0.8221], ["Sc", 0.4557, 0.5826, 0.506], ["O", 0.6636, 0.3255, 0.7488], ["Si", 0.8888, 0.5102, 0.698], ["O", 0.469, 0.0283, 0.5284], ["O", 0.4211, 0.21, 0.2592], ["O", 0.7353, 0.3168, 0.1792], ["Si", 0.625, 0.7556, 0.5679], ["Sc", 0.9595, 0.0368, 0.1462], ["O", 0.3592, 0.5216, 0.3889], ["O", 0.9109, 0.9448, 0.0141], ["Sc", 0.0607, 0.6693, 0.8731], ["Sc", 0.9638, 0.5335, 0.3091], ["Si", 0.4617, 0.2429, 0.9782], ["Si", 0.5902, 0.3366, 0.6266], ["O", 0.0705, 0.4939, 0.1758], ["Sc", 0.7928, 0.609, 0.0148], ["O", 0.1172, 0.9368, 0.189], ["O", 0.2372, 0.1162, 0.1829], ["Si", 0.2487, 0.8596, 0.9209], ["Si", 0.9073, 0.0853, 0.4206], ["Sc", 0.7794, 0.0067, 0.6401], ["O", 0.8142, 0.5362, 0.1705], ["Si", 0.4722, 0.1014, 0.6437], ["O", 0.2966, 0.9145, 0.8046], ["O", 0.6193, 0.4623, 0.2826], ["O", 0.2396, 0.9387, 0.5869], ["O", 0.6868, 0.3369, 0.5253], ["O", 0.1221, 0.0469, 0.7427], ["O", 0.9956, 0.1827, 0.8607], ["O", 0.3458, 0.1007, 0.6999], ["O", 0.6368, 0.6337, 0.4975], ["O", 0.6143, 0.2076, 0.3612], ["O", 0.9314, 0.0524, 0.5543], ["O", 0.1096, 0.8416, 0.9011], ["O", 0.7688, 0.8292, 0.2576], ["O", 0.5928, 0.9771, 0.2909], ["O", 0.0638, 0.2829, 0.5892], ["Si", 0.5643, 0.0341, 0.8739], ["O", 0.8063, 0.279, 0.9229], ["O", 0.7327, 0.8432, 0.5428], ["Si", 0.2038, 0.6114, 0.6294], ["Si", 0.1905, 0.016, 0.1015], ["O", 0.328, 0.9939, 0.3606], ["O", 0.7727, 0.0446, 0.1698], ["O", 0.5256, 0.4558, 0.6371], ["O", 0.2794, 0.9468, 0.0249], ["O", 0.0125, 0.0739, 0.334], ["O", 0.9474, 0.4776, 0.5736], ["O", 0.3334, 0.6379, 0.6012], ["O", 0.8303, 0.4283, 0.3551], ["O", 0.2313, 0.8054, 0.3995], ["O", 0.3035, 0.7402, 0.9531], ["O", 0.1928, 0.634, 0.7661], ["Sc", 0.0042, 0.1635, 0.6809], ["Sc", 0.7337, 0.1842, 0.0682], ["O", 0.2487, 0.3447, 0.2285], ["O", 0.092, 0.0679, 0.023], ["O", 0.8415, 0.2072, 0.4135], ["O", 0.4978, 0.7826, 0.5176], ["Sc", 0.2161, 0.483, 0.3135], ["O", 0.5021, 0.2336, 0.6156], ["Sc", 0.3616, 0.8814, 0.4891], ["Sc", 0.7674, 0.5249, 0.4902], ["Si", 0.7943, 0.2879, 0.7823], ["Sc", 0.308, 0.5933, 0.8868], ["O", 0.8874, 0.3876, 0.7636], ["O", 0.9539, 0.6072, 0.7661], ["O", 0.3449, 0.2544, 0.0494], ["O", 0.6832, 0.0781, 0.9331], ["Sc", 0.5973, 0.724, 0.8632], ["O", 0.4713, 0.3501, 0.8941], ["O", 0.6785, 0.5496, 0.9121], ["Si", 0.0542, 0.4954, 0.0414], ["Si", 0.7498, 0.4388, 0.2433], ["O", 0.9636, 0.596, 0.0005]]}, "structure_after_r2scan": {"lattice_angstrom": [[11.829, -0.081, -0.302], [-0.081, 11.698, 0.048], [-0.302, 0.048, 11.765]], "sites_fractional": [["Sc", 0.4751, 0.0717, 0.3587], ["O", 0.4642, 0.5959, 0.8533], ["O", 0.9121, 0.187, 0.0783], ["Sc", 0.7672, 0.9161, 0.9305], ["O", 0.1052, 0.6307, 0.3531], ["O", 0.8296, 0.1824, 0.706], ["O", 0.5644, 0.2327, 0.0736], ["Si", 0.709, 0.2088, 0.462], ["O", 0.5571, 0.0569, 0.7368], ["O", 0.0139, 0.835, 0.4124], ["O", 0.8626, 0.636, 0.402], ["O", 0.8071, 0.9904, 0.3832], ["O", 0.6849, 0.1057, 0.5464], ["O", 0.4586, 0.1003, 0.9257], ["Si", 0.7196, 0.9593, 0.268], ["Sc", 0.155, 0.9654, 0.3642], ["Si", 0.3088, 0.2404, 0.1779], ["O", 0.623, 0.7298, 0.7008], ["Sc", 0.8413, 0.8006, 0.4081], ["Si", 0.0871, 0.4093, 0.5438], ["O", 0.0147, 0.3717, 0.9962], ["Sc", 0.5663, 0.3066, 0.2334], ["Sc", 0.0107, 0.9931, 0.8862], ["O", 0.1926, 0.4842, 0.6028], ["Si", 0.1109, 0.7382, 0.4369], ["O", 0.8562, 0.9554, 0.7925], ["O", 0.165, 0.5424, 0.9751], ["O", 0.1132, 0.6957, 0.5692], ["O", 0.7413, 0.7507, 0.9569], ["Si", 0.2424, 0.0081, 0.7093], ["Si", 0.9462, 0.2562, 0.965], ["O", 0.5731, 0.8918, 0.8903], ["O", 0.093, 0.4141, 0.4064], ["O", 0.7754, 0.5376, 0.6279], ["Sc", 0.5546, 0.4595, 0.8208], ["Sc", 0.4523, 0.5933, 0.5121], ["O", 0.6653, 0.329, 0.7436], ["Si", 0.8986, 0.511, 0.6796], ["O", 0.4593, 0.0327, 0.5309], ["O", 0.4213, 0.2138, 0.26], ["O", 0.7348, 0.3142, 0.1738], ["Si", 0.6271, 0.756, 0.566], ["Sc", 0.958, 0.0335, 0.1495], ["O", 0.3599, 0.5304, 0.391], ["O", 0.9098, 0.9404, 0.0161], ["Sc", 0.0632, 0.6675, 0.8681], ["Sc", 0.9673, 0.5305, 0.3147], ["Si", 0.4584, 0.2292, 0.9786], ["Si", 0.5892, 0.3406, 0.6205], ["O", 0.0706, 0.5005, 0.1793], ["Sc", 0.7961, 0.6015, 0.0067], ["O", 0.1152, 0.9409, 0.1983], ["O", 0.2322, 0.125, 0.1868], ["Si", 0.2493, 0.8654, 0.9267], ["Si", 0.905, 0.0852, 0.4242], ["Sc", 0.7851, 0.0044, 0.6375], ["O", 0.8185, 0.5313, 0.1649], ["Si", 0.4626, 0.1085, 0.6439], ["O", 0.2936, 0.9237, 0.8113], ["O", 0.6348, 0.4587, 0.2888], ["O", 0.2322, 0.9459, 0.5883], ["O", 0.6813, 0.3357, 0.5209], ["O", 0.1186, 0.0499, 0.7469], ["O", 0.9948, 0.1826, 0.8643], ["O", 0.3388, 0.1102, 0.6988], ["O", 0.628, 0.6393, 0.4867], ["O", 0.6159, 0.2021, 0.3573], ["O", 0.9334, 0.0527, 0.5587], ["O", 0.1109, 0.8413, 0.9023], ["O", 0.7591, 0.8284, 0.2589], ["O", 0.5887, 0.9785, 0.2871], ["O", 0.083, 0.2827, 0.5974], ["Si", 0.5593, 0.0283, 0.8733], ["O", 0.8096, 0.2816, 0.9174], ["O", 0.7366, 0.8414, 0.5466], ["Si", 0.2114, 0.6194, 0.6334], ["Si", 0.187, 0.0181, 0.1101], ["O", 0.3243, 0.9912, 0.3623], ["O", 0.7709, 0.0424, 0.1692], ["O", 0.5262, 0.4603, 0.6326], ["O", 0.2738, 0.9504, 0.0355], ["O", 0.0067, 0.0751, 0.3396], ["O", 0.9719, 0.4773, 0.5709], ["O", 0.3339, 0.6646, 0.601], ["O", 0.841, 0.4205, 0.3524], ["O", 0.2245, 0.8084, 0.4075], ["O", 0.3114, 0.7483, 0.9585], ["O", 0.2001, 0.6325, 0.771], ["Sc", 0.0056, 0.1713, 0.6857], ["Sc", 0.7332, 0.1809, 0.0643], ["O", 0.2574, 0.3575, 0.2149], ["O", 0.0864, 0.0665, 0.028], ["O", 0.8387, 0.2067, 0.4224], ["O", 0.5007, 0.7929, 0.5182], ["Sc", 0.2172, 0.4859, 0.3128], ["O", 0.4971, 0.2392, 0.6099], ["Sc", 0.3572, 0.8808, 0.5007], ["Sc", 0.7489, 0.5233, 0.4639], ["Si", 0.7971, 0.2923, 0.7764], ["Sc", 0.3098, 0.597, 0.902], ["O", 0.8899, 0.3921, 0.7552], ["O", 0.9563, 0.6115, 0.755], ["O", 0.344, 0.2481, 0.0456], ["O", 0.6805, 0.074, 0.9325], ["Sc", 0.5951, 0.7167, 0.8588], ["O", 0.4719, 0.3327, 0.8896], ["O", 0.6766, 0.5414, 0.9042], ["Si", 0.0566, 0.4965, 0.0438], ["Si", 0.7586, 0.433, 0.239], ["O", 0.9657, 0.5929, 0.9921]]}, "run_times": ["r²SCAN and HSE06 on the channel's crystal in our DFT code (8 atoms): 8 s on 16 vCPUs (Intel Xeon).", "melt, quench and vibrations of the glass with PET-MAD, 6 runs (110 atoms): 1,724 to 2,504 s each on 4 vCPUs (AMD EPYC).", "r²SCAN relaxation of the glass in our DFT code, 6 runs (110 atoms): 144 to 370 s each on 16 vCPUs (AMD EPYC, Intel Xeon).", "levels of the glass in our DFT code, once with HSE06 and twice with dielectric-dependent PBE0, 6 runs (110 atoms): 204 to 1,012 s each on 16 vCPUs (AMD EPYC).", "melt and quench of the insulator on the channel with PET-MAD, 10 runs (279 atoms): 654 to 3,065 s each on 16 vCPUs (AMD EPYC, Intel Xeon).", "r²SCAN relaxation of the stack in our DFT code, 10 runs (375 atoms): 153 to 298 s each on 16 vCPUs (AMD EPYC, Intel Xeon)."]}